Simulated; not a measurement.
{"formula": "C16H14S4", "space_group": "P2_1/c", "property": "relaxed structure and formation energy", "method": {"name": "r²SCAN+rVV10", "program": "dft", "known_error": "On molecular and organic crystals with hydrogen in our tests, none with a Hubbard U, it put 14 formation energies 0.1 eV per atom below their measured enthalpies, and made volumes 5% too small, on average. Its competing phases and elements may have used any of our builds. Put on one zero, their energies agreed within 0.13 meV per atom in nine of ten, but about one magnetic run in fifty ended in another state."}, "notes": ["The hull is built from a list of measured and predicted phases of these elements, in the same method. Most of those were relaxed by a learned potential and then loosely by DFT, which in a few left the potential's cell as it was.", "The formation energy leaves out zero-point energy, which matters with so much hydrogen.", "The cohesive energy is relative to free atoms, and not to free molecules.", "An organic compound can lie far above the hull and still keep, since its bonds change only over high barriers.", "The groups are judged by their atoms' distances, and leave out bonds to metals.", "A label such as C1 counts that element's sites, in the structure's order.", "The formation energy is relative to graphite, H₂ molecules and orthorhombic S₈.", "Our list of phases has no other structure of this formula, so none was compared.", "In a crystal of molecules, the gap in r²SCAN+rVV10 was typically 35 to 45% narrower than by G₀W₀ in our tests."], "structure": {"cell": {"a": 10.047, "b": 8.693, "c": 8.829, "beta": 106.9}, "sites": [["C", "4e", 0.0246, 0.0384, 0.0806], ["C", "4e", 0.199, 0.7235, 0.404], ["C", "4e", 0.2244, 0.0044, 0.4739], ["C", "4e", 0.2617, 0.624, 0.8989], ["C", "4e", 0.2808, 0.1476, 0.4613], ["C", "4e", 0.3569, 0.6046, 0.8117], ["C", "4e", 0.3741, 0.1657, 0.3729], ["C", "4e", 0.4116, 0.0392, 0.2977], ["H", "4e", 0.014, 0.0217, 0.832], ["H", "4e", 0.1378, 0.0447, 0.1219], ["H", "4e", 0.1536, 0.5085, 0.0451], ["H", "4e", 0.253, 0.2461, 0.5211], ["H", "4e", 0.384, 0.7036, 0.7523], ["H", "4e", 0.4183, 0.2219, 0.8641], ["H", "4e", 0.4838, 0.0526, 0.2279], ["S", "4e", 0.032, 0.7357, 0.4245], ["S", "4e", 0.277, 0.561, 0.3852]], "relaxed_in": "r²SCAN+rVV10", "before_relaxation": {"source": "a measured one from the Crystallography Open Database", "space_group": "P2_1/c", "cell": {"a": 10.131, "b": 8.741, "c": 8.937, "beta": 105.79}, "sites": [["C", "4e", 0.0235, 0.0365, 0.08], ["C", "4e", 0.1984, 0.7207, 0.403], ["C", "4e", 0.2236, 0.0005, 0.4731], ["C", "4e", 0.2605, 0.6259, 0.8974], ["C", "4e", 0.2801, 0.1431, 0.4613], ["C", "4e", 0.3552, 0.6069, 0.8104], ["C", "4e", 0.3729, 0.1615, 0.3733], ["C", "4e", 0.4102, 0.0366, 0.2975], ["H", "4e", 0.0137, 0.0229, 0.8463], ["H", "4e", 0.1248, 0.0323, 0.1168], ["H", "4e", 0.1596, 0.5112, 0.0327], ["H", "4e", 0.2552, 0.2285, 0.5135], ["H", "4e", 0.3821, 0.6924, 0.76], ["H", "4e", 0.4109, 0.2406, 0.8649], ["H", "4e", 0.4733, 0.0493, 0.237], ["S", "4e", 0.0314, 0.7328, 0.4203], ["S", "4e", 0.2774, 0.5604, 0.3878]]}}, "values": {"formation_energy_eV_per_atom": 0.027, "energy_above_hull_meV_per_atom": 160, "cohesive_energy_eV_per_atom": 4.92, "band_gap_eV": 2.02, "gap_is_direct": false, "least_direct_gap_eV": 2.07, "density_g_per_cm3": 1.51, "volume_Å3_per_atom": 10.85, "magnetic_order": "none", "covalent_groups_of_non_metals_per_formula_unit": {"C16H14S4": 1}, "dimensions_of_bonding": 0, "is_polar": false, "nearest_neighbours_Å": {"C–H": 1.08, "C–C": 1.39, "C–S": 1.65}, "neighbours": {"C1": "2 H at 1.09 Å (110° apart), 1 C at 1.52 Å and 1 S at 1.80 Å (C–C–S 112°)", "C2": "1 C at 1.47 Å and 2 S at 1.65 and 1.74 Å", "C3, C5, C6, C7 and C8": "1 H at 1.08 to 1.09 Å and 2 C at 1.39 to 1.40 Å (C–C–C 120 to 121°)", "C4": "3 C (2 at 1.40 and 1 at 1.47 Å)", "H1, H2, H3, H4, H5, H6 and H7": "1 C at 1.08 to 1.09 Å", "S1": "2 C at 1.74 and 1.80 Å (104° apart)", "S2": "1 C at 1.65 Å"}, "lowest_mixture_of_other_formulas": [{"formula": "CH4", "space_group": "I-43m", "share_of_atoms": 0.515, "formation_energy_eV_per_atom": -0.258, "structure_is_from": "the Materials Project"}, {"formula": "C", "share_of_atoms": 0.368}, {"formula": "S", "share_of_atoms": 0.118}], "energy_above_that_mixture_meV_per_atom": 160}, "measured": ["Measured at 93 K: a = 10.131 Å, b = 8.741 Å, c = 8.937 Å and β = 105.79° (Abe et al., Acta Crystallographica E, 2011; COD 2229717). The relaxed volume is 3.1% smaller. In the measured cell, the relaxed fractional coordinates put every atom but H within 0.05 Å of its measured place, and every H within 0.19 Å. A measured place of H is often rough, above all where it was found with X-rays, which hardly see H and put it too near the atom that it is bonded to."], "notes_on_the_results": {"notes": ["DFT reaches this structure both by itself and after a learned potential has taken the relaxation's first steps. No distortion of lower symmetry was looked for, except any that an order of spins or orbitals brings, so the crystal may be unstable against one.", "The strongest bonds, judged by their lengths, form separate C₁₆H₁₄S₄ groups, and the shortest contact between those is H–H at 2.46 Å. Between atoms other than H it is C–C at 3.31 Å.", "No moments survive from a start with parallel spins.", "The band gap is indirect, from Γ to a point near k = (0, 0.39, 0). At their nearest, the two edges' k-points lie 0.28 Å⁻¹ apart. The least direct gap lies at a point near k = (0, 0.32, 0). Here k is in the reciprocal axes of the conventional cell."]}, "run_times": {"relaxation_and_ground_state": ["The learned potential PET-MAD, first guess at the structure, which DFT may not use (68 atoms): 24 s on 4 vCPUs (Intel Xeon).", "r²SCAN+rVV10 single point, 2 runs (68 atoms, 18 k-points, spin-polarised): 32 s each on 16 vCPUs (Intel Xeon).", "r²SCAN+rVV10 relaxation, 5 runs (68 atoms): from 9 s (18 k-points, 2 steps) to 76 s (18 k-points, 14 steps) on 16 vCPUs, summing to 3.5 min.", "r²SCAN+rVV10 single point with band energies, 3 runs (68 atoms, 18 k-points): from 8 s (bands at 20 k-points) to 60 s (bands at 60 k-points) on 16 vCPUs, summing to 86 s.", "Together these used 97 vCPU-minutes."]}}